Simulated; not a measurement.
{"subject": "Segregation of Sc in place of Al to the Σ3 (112)[1-10] symmetric tilt boundary of Al3Sc (L12)", "series": ["Guests in place of Al at the Σ3 (112)[1-10] symmetric tilt boundary of Al3Sc (L12), in which the guest changes", "Sc in place of Al at the grain boundaries of Al3Sc (L12), in which the boundary changes"], "method": "Plane-wave PAW r²SCAN, at a cutoff of 330 eV, with no spin–orbit coupling, zero-point energy or entropy. The periodic cell has 240 sites and one guest for every 1.64 nm² of the boundary, 13.6 Å from its images. Its size is fixed, and its second boundary, whose atoms are held, is 12.8 Å away. The learned potential PET-MAD proposed forms at the boundary from 87 starts. r²SCAN relaxed 6 of those forms, mostly the likeliest to be lowest. The perfect crystal, in a cell of 108 sites, was searched likewise. A guest beside a vacancy wasn't tried, and a large one may lie lower there. Relaxations ran to 0.015 eV/Å, looser than the program's default, on 2 k-points with a Gaussian smearing of 0.25 eV. Each energy is a single point on 15 k-points, at a smearing of 0.15 eV, with a search for lower electronic states, extrapolated to no smearing. In those the program solves a few k-points and interpolates to the rest, which isn't its default, and the search's trials take a coarser mesh. The other cells' meshes are about as dense. The other methods are such single points on r²SCAN's lowest structures, scaled to their own volume of Al3Sc: PBEsol (300 eV, lengths × 0.9961) and RPBE (300 eV, lengths × 1.0128). Neighbours are an element's atoms up to 1.25 times as far as its nearest. A Bader charge is left out where the program warned that the basins are ill-defined. A segregation energy is a form's energy less that of the guest's lowest form in the perfect crystal, so a negative one means that the boundary binds it. Whether the guest would dissolve or precipitate isn't tested.", "known_errors": "In our tests on 6 cases in conducting compounds, twice the area moved the lowest segregation energy by 0.03 eV on average (3% of the mean size, and at most 0.05 eV), and the change in the work of separation by 0.02 eV on average (2% of the mean size, and at most 0.03 eV). Harder searches on other potentials found a form over 0.05 eV lower, in the bulk or at the boundary, in 1 of 20 random cases, and on the faces in 1 of 20. The wider cells were of NiAl, RuAl and TiN, the searches were in those, ZrN and TaN, and neither had a silicide or an antisite.", "lab_check": "Too few measurements could be compared to pass or fail our segregation energies in conducting compounds. Against the only one, a loosely measured free energy in NiAl, r²SCAN bound the guest too strongly, by 438% of the measured size.", "clean_boundary": {"method": "r²SCAN", "crystal": "L12", "sigma": 3, "disorientation_deg": 60.0, "energy_J_m2": 0.94, "excess_volume_A": 0.29, "roomiest_hole_radius_A": 2.17, "roomiest_hole_radius_in_the_bulk_A": 2.04, "repeat_in_coincidence_cells": 2, "found_by": "A search of 9,263 trials on interatomic potentials, ranked by the learned PET-MAD, varied the grains' slide, the boundary's number of atoms and its repeat, at the crystal's composition. r²SCAN relaxed the lowest candidates, and this is the lowest of those that ended soundly, or the simplest that ties with it. Another form lies within 3% of its energy."}, "in_the_perfect_crystal": [{"form": "in place of Al", "r²SCAN": {"site_without_the_guest": {"neighbours": "4 Sc at a mean 2.89 Å and 8 Al at a mean 2.89 Å", "Voronoi_volume_A3": 17.1}, "guest_to_neighbours_A": {"Al": [2.9, 2.9, 2.9, 2.9, 2.91, 2.91, 2.91, 2.91], "Sc": [2.97, 2.97, 2.97, 2.97]}, "guest_Voronoi_volume_A3": 17.7, "largest_move_of_the_host_A": 0.08, "guest_Bader_charge_e": 1.2, "guest_Hirshfeld_moment_muB": 0.21}, "PBEsol": {"guest_Hirshfeld_moment_muB": 0.0}, "RPBE": {"guest_Hirshfeld_moment_muB": 0.0}}], "at_the_boundary": [{"form": "in place of Al, on the plane", "such_places_per_nm2": 1.22, "r²SCAN": {"site_without_the_guest": {"neighbours": "3 Sc at a mean 2.91 Å and 10 Al at a mean 3.05 Å", "Voronoi_volume_A3": 18.5}, "guest_off_that_site_A": 0.8, "guest_to_neighbours_A": {"Al": [2.88, 2.88, 2.89, 2.89, 2.94, 2.94, 3.14, 3.21, 3.21], "Sc": [2.99, 2.99, 3.61]}, "guest_Voronoi_volume_A3": 19.6, "largest_move_of_the_host_A": 0.17, "guest_Bader_charge_e": 1.22, "guest_Hirshfeld_moment_muB": 0.0, "segregation_energy_eV": -1.89}, "PBEsol": {"guest_Hirshfeld_moment_muB": 0.0}, "RPBE": {"guest_Hirshfeld_moment_muB": 0.0}}, {"form": "in place of Al, 0.9 Å from the plane", "such_places_per_nm2": 2.44, "r²SCAN": {"site_without_the_guest": {"neighbours": "8 Al at a mean 2.86 Å and 3 Sc at a mean 3.00 Å", "Voronoi_volume_A3": 17.8}, "guest_off_that_site_A": 0.47, "guest_to_neighbours_A": {"Al": [2.76, 2.78, 2.88, 2.92, 2.95, 2.95, 3.12, 3.24, 3.4], "Sc": [3.05, 3.25, 3.31]}, "guest_Voronoi_volume_A3": 19.6, "largest_move_of_the_host_A": 0.34, "guest_Bader_charge_e": 1.27, "guest_Hirshfeld_moment_muB": 0.0, "segregation_energy_eV": -0.87}}, {"form": "in place of Al, 2.3 Å from the plane (the roomiest site)", "such_places_per_nm2": 2.44, "r²SCAN": {"site_without_the_guest": {"neighbours": "7 Al at a mean 2.92 Å and 4 Sc at a mean 3.08 Å", "Voronoi_volume_A3": 18.9}, "guest_off_that_site_A": 0.35, "guest_to_neighbours_A": {"Al": [2.75, 2.88, 2.89, 3.04, 3.08, 3.17, 3.17, 3.29, 3.35], "Sc": [2.93, 3.07, 3.32, 3.43]}, "guest_Voronoi_volume_A3": 20.2, "largest_move_of_the_host_A": 0.2, "guest_Bader_charge_e": 1.3, "guest_Hirshfeld_moment_muB": 0.0, "segregation_energy_eV": -0.81}}, {"form": "in place of Al, 1.9 Å from the plane", "such_places_per_nm2": 2.44, "r²SCAN": {"site_without_the_guest": {"neighbours": "8 Al at a mean 2.85 Å and 3 Sc at a mean 2.91 Å", "Voronoi_volume_A3": 17.4}, "guest_off_that_site_A": 0.5, "guest_to_neighbours_A": {"Al": [2.73, 2.8, 2.91, 2.93, 3.01, 3.04, 3.14, 3.22, 3.38], "Sc": [3.0, 3.07, 3.17]}, "guest_Voronoi_volume_A3": 19.3, "largest_move_of_the_host_A": 0.42, "guest_Bader_charge_e": 1.26, "guest_Hirshfeld_moment_muB": 0.0, "segregation_energy_eV": -0.56}}, {"form": "in place of Al, 1.9 Å from the plane (the tightest site)", "such_places_per_nm2": 1.22, "r²SCAN": {"site_without_the_guest": {"neighbours": "8 Al at a mean 2.81 Å and 3 Sc at a mean 2.88 Å", "Voronoi_volume_A3": 16.6}, "guest_off_that_site_A": 0.38, "guest_to_neighbours_A": {"Al": [2.69, 2.69, 2.85, 2.85, 3.01, 3.01, 3.04, 3.04, 3.32], "Sc": [3.01, 3.01, 3.15]}, "guest_Voronoi_volume_A3": 18.3, "largest_move_of_the_host_A": 0.37, "guest_Bader_charge_e": 1.23, "guest_Hirshfeld_moment_muB": 0.0, "segregation_energy_eV": -0.46}}, {"form": "in place of Al, 2.4 Å from the plane", "such_places_per_nm2": 2.44, "r²SCAN": {"site_without_the_guest": {"neighbours": "7 Al at a mean 2.92 Å and 4 Sc at a mean 2.91 Å", "Voronoi_volume_A3": 18.3}, "guest_to_neighbours_A": {"Al": [2.79, 2.85, 2.91, 2.94, 3.1, 3.23, 3.24, 3.38], "Sc": [2.87, 3.05, 3.08, 3.18, 3.38]}, "guest_Voronoi_volume_A3": 19.5, "largest_move_of_the_host_A": 0.22, "guest_Hirshfeld_moment_muB": 0.0, "segregation_energy_eV": -0.41}}], "lowest_form": {"segregation_energy_eV": {"r²SCAN": -1.89, "PBEsol": -1.7, "RPBE": -1.57}, "agreement": "The methods agree on the sign. In r²SCAN, PBEsol and RPBE the boundary binds the guest. They span 0.32 eV, or 17% of the largest."}, "cohesion": {"method": "The cell is parted at the weakest cut that was found for the clean boundary (others may be as weak) by 13 Å of vacuum, with a dipole correction, and relaxed. The change in the work of separation is the guest's energy on the faces less that in its lowest form at the boundary (Rice and Wang's measure), so a positive one strengthens it and a negative one embrittles it. This is ideal brittle parting, with no plasticity, and it matters only as far as the guest gathers there. r²SCAN relaxed 4 of the potential's forms on the faces.", "lab_check": "Too few measurements could be compared to pass or fail our changes to cohesion in conducting compounds. r²SCAN had the right sign for 0 of 2 guests that mechanical tests find to strengthen NiAl's boundaries, or for 2 of 2 with the guest left where the cut finds it. No other compound was checked.", "doubts": ["Some of these results are doubtful; see the notes after them."], "with_the_guest_in_its_lowest_form_on_or_just_under_either_face": {"form": "in place of Al, in the outermost plane of a face that ends in Al", "r²SCAN": {"site_without_the_guest": {"neighbours": "6 Al at a mean 2.78 Å and 3 Sc at a mean 3.90 Å"}, "guest_to_neighbours_A": {"Al": [2.81, 2.81, 2.83, 2.86, 2.93, 2.95], "Sc": [3.8, 4.03, 4.17]}, "largest_move_of_the_host_A": 0.13, "guest_Bader_charge_e": 1.28, "guest_Hirshfeld_moment_muB": 0.04, "change_in_work_function_eV": -0.22, "segregation_energy_eV": -1.94}, "PBEsol": {"guest_Hirshfeld_moment_muB": 0.0}, "RPBE": {"guest_Hirshfeld_moment_muB": 0.0}, "change_in_work_of_separation_eV_per_guest": {"r²SCAN": -0.05, "PBEsol": -0.06, "RPBE": -0.08}, "at_this_coverage": {"r²SCAN": {"J_m2": 0.0, "percent_of_the_clean_work": -0.2}}, "agreement": "In PBEsol and RPBE it lowers the work of separation of the boundary. In r²SCAN the value is within 0.05 eV of zero. They span 0.03 eV, or 38% of the largest."}, "with_the_guest_left_where_that_cut_finds_it": {"form": "in place of Al, 1.1 Å beneath the outermost plane of a face that ends in Al, though open to the vacuum", "r²SCAN": {"site_without_the_guest": {"neighbours": "7 Al at a mean 2.94 Å and 3 Sc at a mean 2.83 Å"}, "guest_off_that_site_A": 0.47, "guest_to_neighbours_A": {"Al": [2.83, 2.97, 3.01, 3.02, 3.09, 3.26, 3.3], "Sc": [2.84, 2.97, 3.28]}, "largest_move_of_the_host_A": 0.53, "guest_Bader_charge_e": 1.1, "guest_Hirshfeld_moment_muB": 0.62, "change_in_work_function_eV": -0.02, "segregation_energy_eV": -0.7}, "PBEsol": {"guest_Hirshfeld_moment_muB": 0.24}, "RPBE": {"guest_Hirshfeld_moment_muB": 0.46}, "change_in_work_of_separation_eV_per_guest": {"r²SCAN": 1.19, "PBEsol": 1.18, "RPBE": 1.09}, "at_this_coverage": {"r²SCAN": {"J_m2": 0.12, "percent_of_the_clean_work": 4.9}}, "agreement": "The methods agree on the sign. In r²SCAN, PBEsol and RPBE it raises the work of this parting, which isn't the easiest. They span 0.10 eV, or 8% of the largest."}, "notes_on_the_results": {"doubts": ["In r²SCAN, on the faces, the cell without the guest is magnetic, which may be an artefact."]}}, "structure": {"about": "The lowest form at the boundary, relaxed in r²SCAN, in Å, from the guest outwards. The boundary is normal to z.", "cell": [[11.559, 7.078, 0.0], [-11.559, 7.078, 0.0], [0.0, 0.0, 25.61]], "atoms": "Sc 0.00 0.00 0.00; Al -1.50 2.24 -1.01; Al 1.50 2.24 -1.01; Al 1.45 -2.47 0.36; Al -1.45 -2.47 0.36; Al -1.47 -0.10 -2.54; Al 1.47 -0.10 -2.55; Sc 2.89 0.02 0.77; Sc -2.89 0.02 0.77; Al 0.00 -2.48 -1.92; Al 1.38 2.32 1.73; Al -1.38 2.32 1.73; Sc 0.00 -2.36 2.73; Al 1.42 0.04 3.32; Al -1.42 0.04 3.32; Sc 0.00 2.17 -3.55; Sc 2.89 -2.48 -1.99; Sc -2.89 -2.48 -1.99; Al 2.89 -2.34 2.70; Al -2.90 -2.34 2.70; Al 0.00 2.35 4.26; Al -4.28 2.24 -0.99; Al 4.28 2.24 -0.99; Al 1.39 4.72 0.29; Al -1.39 4.72 0.29; Al 0.00 4.56 -2.00; Al 4.33 -2.46 0.36; Al -4.33 -2.46 0.36; Al -4.32 -0.09 -2.55; Al 4.32 -0.09 -2.55; Al -2.90 2.18 -3.52; Al 2.90 2.18 -3.53; Al 0.00 -0.18 -5.15; Al -1.44 -4.90 -0.95; Al 1.43 -4.90 -0.95; Al -4.39 2.30 1.75; Al 4.39 2.30 1.74; Al -1.41 -4.73 1.82; Al 1.41 -4.73 1.82; Al 1.44 -2.54 -4.38; Al -1.44 -2.55 -4.39; Sc 0.00 4.75 2.70; Al 4.36 0.02 3.33; Al -4.36 0.02 3.33; Sc 2.89 2.35 4.27; Sc -2.89 2.35 4.27; Sc -2.90 4.56 -2.03; Sc 2.90 4.56 -2.03; Sc -5.78 0.01 0.02; Sc 5.78 0.01 0.02; Al -1.45 -2.37 5.16; Al 1.45 -2.37 5.16; Sc 2.89 -0.17 -5.13; Sc -2.89 -0.17 -5.13; Sc 0.00 0.01 5.90; Sc 0.00 -4.89 -3.52; Al 2.87 4.74 2.66; Al -2.87 4.74 2.66; Al 0.00 -4.73 4.30; Al 1.45 4.52 -4.42; Al -1.45 4.52 -4.42; Al 2.89 -0.01 5.90; Al 5.78 -2.45 -1.93; Al -2.90 -0.01 5.90; Al -5.78 -2.45 -1.93; Al -1.45 2.17 -6.03; Al 1.45 2.17 -6.03; Al 2.87 -4.89 -3.49; Al -2.87 -4.90 -3.49; Al 4.34 -2.54 -4.39; Al -4.34 -2.54 -4.39; Sc 5.79 -2.37 2.72; Sc -5.79 -2.37 2.72; Al 0.00 -6.95 0.81; Sc 2.90 -4.73 4.30; Sc -2.90 -4.73 4.30; Sc 5.80 2.20 -3.50; Sc -5.80 2.20 -3.50; Al -1.45 4.71 5.14; Al 1.44 4.71 5.15; Al 4.34 -2.38 5.15; Al -4.34 -2.38 5.16; Al 1.45 2.37 6.77; Al -1.45 2.37 6.77; Sc 0.00 -2.55 -6.88; Al 5.77 2.34 4.28; Al -5.77 2.34 4.28; Al -7.26 -2.44 0.35; Al 7.26 -2.44 0.35; Al -7.28 -0.10 -2.52; Al 7.28 -0.10 -2.52; Al 7.16 2.29 1.76; Al -7.16 2.29 1.76; Al 7.34 2.22 -0.97; Al -7.35 2.22 -0.97; Al 5.78 -0.17 -5.14; Al 4.34 2.18 -6.02; Al -4.35 2.18 -6.02; Al -5.78 -0.17 -5.14; Al -1.45 -0.18 -7.66; Al 1.45 -0.18 -7.66; Al -2.90 -2.54 -6.89; Al 1.45 -4.91 -6.01; Al 2.89 -2.54 -6.89; Al -1.45 -4.91 -6.01; Al 7.20 0.02 3.34; Al -7.20 0.02 3.34; Al 0.00 -2.33 7.68; Sc 0.00 4.53 -6.89; Sc 5.78 -0.01 5.90; Sc -5.78 -0.01 5.90; Al 1.45 -4.70 6.79; Al -1.46 -4.70 6.79; Al 4.33 2.36 6.79; Al -4.34 2.36 6.79; Al 1.45 0.04 8.39; Al -1.45 0.04 8.39; Sc 2.89 -2.35 7.69; Sc -2.89 -2.35 7.69; Al 0.00 6.89 -5.12; Al 2.90 4.54 -6.90; Al -2.90 4.54 -6.90; Sc 8.73 0.04 0.79; Sc -8.73 0.04 0.79; Al 0.00 2.17 -8.53; Al 4.34 -0.17 -7.66; Al -4.34 -0.17 -7.66; Al 7.21 -2.54 -4.41; Al -7.21 -2.54 -4.41; Al 0.00 4.74 7.67; Al 7.23 -2.38 5.15; Al -7.23 -2.38 5.15; Sc 0.00 -7.07 5.93; Sc 2.90 2.17 -8.53; Sc -2.90 2.17 -8.53; Sc 5.78 -2.54 -6.91; Sc -5.78 -2.54 -6.91; Al 4.34 0.02 8.40; Al -4.35 0.02 8.40; Sc 2.88 4.72 7.69; Sc -2.89 4.72 7.69; Sc 0.00 2.39 9.25; Al 7.23 2.18 -6.01; Al -7.23 2.18 -6.01; Al 0.00 -4.91 -8.52; Al 1.44 -2.60 -9.41; Al -1.44 -2.60 -9.41; Al 5.78 -2.36 7.67; Al -5.78 -2.36 7.67; Al 2.87 2.39 9.30; Al -2.88 2.39 9.31; Sc -8.67 -0.17 -5.12; Sc 8.67 -0.17 -5.12; Sc 0.00 -0.24 -10.10; Al 7.21 2.36 6.80; Al -7.22 2.36 6.80; Sc 2.89 -4.90 -8.52; Sc -2.89 -4.91 -8.52; Sc 0.00 -4.69 9.26; Al -10.14 -0.13 -2.42; Al 10.14 -0.13 -2.42; Al 8.66 -0.01 5.92; Al -8.66 -0.01 5.92; Al 1.44 4.48 -9.41; Al -1.45 4.48 -9.42; Al -7.23 -0.17 -7.66; Al 7.23 -0.17 -7.66; Al 5.78 2.19 -8.53; Al -5.78 2.19 -8.53; Al 2.88 -0.23 -10.14; Al -2.88 -0.23 -10.14; Al 10.11 0.03 3.41; Al -10.11 0.03 3.41; Al -4.36 -2.58 -9.48; Al 4.35 -2.58 -9.48; Al 1.42 -2.39 10.40; Al -1.42 -2.39 10.40; Al 2.88 -4.69 9.31; Al -2.88 -4.69 9.31; Al 0.00 0.03 10.81; Al 7.21 0.01 8.40; Al -7.21 0.01 8.40; Sc 2.89 0.00 10.77; Sc -2.90 0.00 10.77; Sc 5.78 2.36 9.33; Sc -5.78 2.36 9.33; Al 1.40 2.14 -11.02; Al -1.41 2.14 -11.02; Al 4.28 -2.43 10.30; Al -4.29 -2.43 10.30; Al 1.42 4.68 10.40; Al -1.42 4.68 10.40; Sc 5.78 -0.18 -10.10; Sc -5.78 -0.18 -10.10; Al 4.39 2.22 -11.06; Al -4.39 2.22 -11.06; Al 1.43 2.36 11.84; Al -1.43 2.36 11.84; Al 1.40 -4.94 -11.02; Al -1.41 -4.94 -11.02; Al 7.20 -2.58 -9.48; Al -7.20 -2.58 -9.48; Sc 0.00 6.84 -10.10; Al 5.78 -0.07 10.87; Al -5.78 -0.07 10.87; Al 0.00 -2.69 -12.02; Al 1.39 -0.19 -12.53; Al -1.39 -0.19 -12.53; Sc 2.82 -2.60 -12.02; Sc -2.82 -2.60 -12.02; Al 10.11 -0.18 -7.65; Al -10.11 -0.18 -7.65; Al 4.22 2.32 11.84; Al -4.22 2.32 11.84; Al 0.00 4.39 -12.02; Al 1.43 -4.71 11.84; Al -1.43 -4.71 11.84; Al 7.27 -2.43 10.30; Al -7.28 -2.43 10.29; Al 0.00 -7.05 10.81; Sc 2.82 4.48 -12.02; Sc -2.82 4.48 -12.02; Al 10.11 0.04 8.40; Al -10.11 0.04 8.40; Al 4.29 -0.11 -12.47; Al -4.30 -0.11 -12.47; Al 8.68 -0.23 -10.14; Al -8.68 -0.23 -10.14; Al 7.17 2.22 -11.06; Al -7.17 2.22 -11.06; Sc 8.66 0.00 10.77; Sc -8.66 0.00 10.77; Al 7.34 2.32 11.84; Al -7.34 2.32 11.84; Sc 5.78 -2.56 -12.76; Sc -5.78 -2.56 -12.76; Al 7.26 -0.11 -12.47; Al -7.27 -0.11 -12.47; Al 10.17 -0.19 -12.53; Al -10.17 -0.19 -12.53"}, "run_times": ["relaxations with the learned potential PET-MAD, which propose the guest's sites, 3 runs (108 to 240 atoms): 72 to 677 s each on 16 vCPUs (AMD EPYC).", "r²SCAN relaxation, 10 runs (108 to 240 atoms): 29 to 225 s each on 8 vCPUs (AMD EPYC).", "r²SCAN single point, with a search for lower electronic states, in the DFT code, 2 runs (108 atoms): 216 to 674 s each on 8 vCPUs (AMD EPYC).", "PBEsol stresses of the perfect crystal, for its lattice, in the DFT code (4 atoms): 5 s on 16 vCPUs (AMD EPYC).", "PBEsol single point, with a search for lower electronic states, in the DFT code, 3 runs (108 to 240 atoms): 22 to 32 s each on one H200.", "PBEsol single point, with a search for lower electronic states, in the DFT code (108 atoms): 84 s on 8 vCPUs (AMD EPYC).", "RPBE stresses of the perfect crystal, for its lattice, in the DFT code (4 atoms): 5 s on 16 vCPUs (AMD EPYC).", "RPBE single point, with a search for lower electronic states, in the DFT code, 2 runs (108 to 240 atoms): 17 to 36 s each on one H200.", "RPBE single point, with a search for lower electronic states, in the DFT code (108 atoms): 97 s on 8 vCPUs (AMD EPYC).", "r²SCAN single point, with a search for lower electronic states, in the DFT code, 3 runs (240 atoms): 43 to 46 s each on one H100.", "r²SCAN single point, with a search for lower electronic states, in the DFT code, 7 runs (240 atoms): 37 to 106 s each on one H200.", "PBEsol single point, with a search for lower electronic states, in the DFT code, 3 runs (240 atoms): 26 to 69 s each on one H100.", "RPBE single point, with a search for lower electronic states, in the DFT code, 4 runs (240 atoms): 26 to 74 s each on one H100.", "r²SCAN relaxation, in which at least one calculation stopped for want of memory, 7 runs: 366 to 1,000 s each on 8 vCPUs (AMD EPYC).", "r²SCAN relaxation, 7 runs (240 atoms): 21 to 43 s each on one H200."]}